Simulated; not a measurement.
{"formula": "Ta4Ir5Ga", "space_group": "Pmmm", "property": "optical response and colour of a metal", "method": {"name": "r²SCAN", "program": "dft", "known_error": "In our tests on 21 metals, its reflectance near 633 nm missed the measured one by 4 percentage points in the median, but by 19 to 28 in copper, TiN and AuAl₂, and in an earlier test by 38 in VN."}, "notes": ["The spectrum is that of independent particles, without local fields or spin–orbit coupling. The free electrons' damping isn't calculated, but taken as 0.1 eV. The transitions between bands are smeared by 0.1 eV, and their lifetimes, which would smooth peaks and dips, are left out.", "A reflectance is a flat surface's at normal incidence, and the colour is that of its mirror reflection in daylight. They and ε are means over polarisations. The film is free-standing and has that mean ε, and the sunlight is AM1.5G. The sphere is far smaller than the wavelength, and a value for a range is a mean over photon energy. The dip is the lowest clear local minimum from 390 to 750 nm, and its place is only rough.", "The lowest plasmon is taken as the first energy at which ε₁ rises through zero with an ε₂ under 2, or under 5 if that zero is sharp. The strongest peak of energy loss can lie far higher. Over 8 eV ε₁ often grazes zero, so the plasmon can be many eV wide, and another zero could have counted. Its energy hasn't been tested against measurement."], "structure": {"cell": {"a": 2.861, "b": 3.777, "c": 14.381}, "sites": [["Ta", "2q", 0, 0, 0.0998], ["Ta", "2q", 0, 0, 0.3042], ["Ir", "1f", 0.5, 0.5, 0], ["Ir", "2t", 0.5, 0.5, 0.2013], ["Ir", "2t", 0.5, 0.5, 0.4041], ["Ga", "1c", 0, 0, 0.5]], "relaxed_in": "r²SCAN", "starting_structure": "a calculated one from the Alexandria database"}, "values": {"unscreened_plasma_energy_of_free_electrons_eV": 5.9, "least_unscreened_plasma_energy_over_polarisations_eV": 3.43, "polarisation_of_plasmon_and_onset": "along a", "lowest_plasmon_eV": 14.88, "interband_onset_eV": null, "reflectance_percent": {"450 nm": 53, "550 nm": 51, "633 nm": 48, "650 nm": 46}, "permittivity_at_633_nm": {"ε1": 12, "ε2": 19}, "dip_in_reflectance": {"wavelength_nm": 720, "reflectance_percent": 42}, "interband_ε2": {"0.5 eV": 60, "0.75 eV": 40, "1 eV": 24, "1.25 eV": 14, "1.5 eV": 13, "2 eV": 20, "3 eV": 23, "5 eV": 14}, "colour_CIELAB": {"L*": 76, "a*": -1, "b*": -3, "C*": 3}, "sunlight_absorbed_by_an_opaque_piece_percent": 40, "daylight_through_a_10_nm_film_percent": 19, "width_of_hyperbolic_range_eV": 0.0, "absorption_of_a_small_sphere_in_water_um2_per_um3": {"400 to 700 nm": 9.8, "700 to 1350 nm": 7.0}, "mean_interband_ε2_from_800_to_2500_nm": 27}, "ground_state": {"method": "r²SCAN", "program": "dft", "energy_above_hull_meV_per_atom": 56, "magnetic_order": "none"}, "notes_on_the_results": {"notes": ["The free electrons' plasma energy is 5.90 eV (7.1 along a, 6.5 along b and 3.4 along c). The plasmon is given for light polarised along a, where the crystal conducts best. That polarisation's ε₁ first rises through zero at 1.61 eV, but with an ε₂ of 9.8 that is too damped to count as a plasmon. The lowest zero that is sharp, or has little loss, is the plasmon at 14.88 eV.", "Up to 8 eV, the mean ε₂ of the transitions between bands has a local peak of 24 at 2.6 eV. For light polarised along a, the ε₂ of the transitions between bands is already over 1 at 0.3 eV, the lowest energy that is looked at, so no onset is given. A clear window, in which it stays under 1 just above the plasmon, is looked for only where the plasmon lies under 5 eV.", "At 633 nm, depending on the polarisation, it reflects 45% along a, 44% along b and 53% along c, a contrast of 9 points.", "Between 0.5 and 5 eV, a small sphere of it in water absorbs with its most prominent peak at 1.56 eV, where its cross-section for each volume is 13 μm² per μm³ and ε is −3.4 + 9.8i for the polarisation that absorbs most. By 5 eV that cross-section has risen further, to 38. The sphere's plasmon needs ε₁ near −3.5 and a small ε₂.", "From 2.91 eV to 4.98 eV, ε₁ is negative for one polarisation and positive for another, and that is the widest of several such stretches. But to count as hyperbolic it has to be larger in size than ε₂ in both, and no such range is 0.05 eV wide. Within that stretch it comes nearest at 3.96 eV, where ε is −2.5 + 15i along a, 5.6 + 16i along b and −4.9 + 16i along c."]}, "run_times": {"this_property": ["r²SCAN single point with independent-particle optics (10 atoms, 396 k-points, 198-point k-mesh for the optics, 173 bands, k·p interpolation between the k-points): 3.5 min on 4 vCPUs (AMD EPYC)."]}}